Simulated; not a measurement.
{"formula": "Zr4CrZn3", "space_group": "P4/mmm", "property": "plasma frequency and Fermi velocity", "method": {"name": "r²SCAN", "program": "The DFT code and BoltzTraP2 26.3.1", "known_error": "In our tests on 28 metals, its plasma frequencies missed the measured ones by 13% in the median and were mostly too high, most of all in the magnets Fe and FeSn, at 1.7 and 2.6 times the measured."}, "notes": ["BoltzTraP2 interpolated the bands from 360 irreducible k-points. The sums over the Fermi surface are at 300 K, without spin–orbit coupling. The plasma frequency is Drude's, unscreened. All electrons are taken to have one mean free path λ, which isn't calculated. Correlations that make electrons heavier are left out.", "These are the figures of the magnetic order that is given, and can change much with that order.", "The remaining notes are on the crystal's structure and ground state.", "r²SCAN puts the magnetic metals Cr, Fe and Co too low in energy beside many of their compounds, so one that has been made can seem unstable, most of all where that element is among its competing phases.", "r²SCAN can give a metal moments that are too large, or that the real one lacks, and can choose the wrong order."], "caution": "The crystal's structure or ground state is in some doubt; see the notes after the results.", "structure": {"cell": {"a": 3.297, "c": 13.49}, "sites": [["Zr", "2g", 0, 0, 0.1236], ["Zr", "2g", 0, 0, 0.3748], ["Cr", "1c", 0.5, 0.5, 0], ["Zn", "1d", 0.5, 0.5, 0.5], ["Zn", "2h", 0.5, 0.5, 0.2506]], "relaxed_in": "r²SCAN", "starting_structure": "a calculated one from the Alexandria database"}, "values": {"plasma_frequency_eV": 2.67, "rms_fermi_velocity_1e5_m_per_s": 3.05, "resistivity_times_mean_free_path_1e-16_ohm_m2": 22.7, "lowest_plasma_frequency_eV": 1.63, "highest_plasma_frequency_eV": 3.06, "resistivity_times_mean_free_path_along_best_axis_1e-16_ohm_m2": 17.4, "resistivity_times_mean_free_path_along_worst_axis_1e-16_ohm_m2": 58.8, "spin_polarisation_of_current_percent": -33}, "ground_state": {"method": "r²SCAN", "program": "dft", "energy_above_hull_meV_per_atom": 55, "magnetic_order": "ferromagnetic", "kind_of_order_is_decided_in_this_method": false}, "notes_on_the_results": {"notes": ["The plasma frequency is 3.06 eV in the ab plane and 1.63 along c, with a root mean square of 2.67.", "The resistivity times λ is 17.4 × 10⁻¹⁶ Ω m² in the ab plane and 58.8 along c, with a harmonic mean of 22.7.", "The mean plasma frequency is 1.55 eV for the majority spin and 2.17 eV for the minority spin, which add in squares. In these sums the two spins have 0.16 and 0.38 states per eV and atom, with root-mean-square velocities of 3.24 and 2.97 × 10⁵ m/s. With one relaxation time, the current's spin polarisation is 33%, in favour of the minority spin.", "The remaining notes are on the crystal's structure and ground state.", "The magnetic order is undecided, since the lowest states are too close to rank with confidence."]}, "run_times": {"this_property": ["r²SCAN single point with band energies, 5 runs (8 atoms, 800 k-points, spin-polarised): from 16 s (bands at 63 k-points) to 32 s (bands at 320 k-points) on 16 vCPUs (AMD EPYC), summing to 1.9 min.", "BoltzTraP2, band interpolation and Boltzmann transport, 3 runs (8 atoms): from 3 s (14 bands, 63 irreducible k-points) to 7 s (15 bands, 360 irreducible k-points) on 4 vCPUs (AMD EPYC), summing to 15 s.", "Together these used 31 vCPU-minutes."]}}